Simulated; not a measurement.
{"title": "Diffusion of Zn through CoSi₂, by Si vacancies", "series": ["Guests in CoSi₂, on the Si site", "Zn in silicides, on a non-metal's site"], "method": "Plane-wave PAW DFT in our DFT code, in a neutral periodic cell of the ideal crystal, of fixed size, at 0 K, with no zero-point energy or spin–orbit coupling. The learned potential PET-OMat-S 1.0 proposed starting structures, and gives none of the values. r²SCAN relaxed them with quicker settings: a 2×2×2 k-mesh, a smearing of 0.2 eV, coarser grids, larger cores for a host's late metals, and plane waves that fade out around 390 eV. r²SCAN's energies are single points at those structures, on a 5×5×5 mesh (interpolated from a coarser one) with that cutoff at 510 eV and a search for lower electronic and magnetic states, and are extrapolated from a smearing of 0.1 eV to none. PBEsol, RPBE and optB86b-vdW gave single points on the coarse mesh, with spin only where r²SCAN has moments and with those structures stretched to each one's own lattice, and take r²SCAN's correction for the mesh.", "search": "The potential found 23 forms and tried 121 paths between them. r²SCAN then made 24 relaxations, screened the saddles that could matter by single points, and made 14 climbing-image elastic bands, from bent starts. No saddle's vibrations were calculated. The search allows one vacancy, within 4.8 Å of the guest, and at most one host atom on a wrong site, so it leaves out clusters of vacancies. This is diffusion through the perfect lattice, while in a real film grain boundaries are often much faster.", "definitions": "The migration barrier is the highest saddle of the lowest path found on which the guest can travel without end, over the defect's lowest form. The pair has to travel as a whole, so the vacancy must also get round the guest, or leave it and come back. A binding energy is positive where the two attract. The activation energies are the highest saddle over the lone guest on its site, with and without the cost of making the vacancy, and hold at low temperature while few guests are paired. But where a vacancy costs less than the binding energy, most guests on these sites are paired in equilibrium, so the one with equilibrium vacancies counts from the pair, and equals the migration barrier. Clusters aren't allowed for. A guest that prefers another sort of site has to pay that difference too. A removed host atom goes to a reservoir at either of two limits. Each is where the host meets that pure element (hexagonal close-packed Co; diamond-cubic Si) or, if that comes first, where the other element's vacancies cost nothing. Each method has its own limits, which are named as in r²SCAN. These are outer bounds, which ignore antisites, the host's other compounds and any that the guest would form. A relaxation volume is by how much the defect would swell a free crystal, and directions are on the conventional cell's three axes.", "known_errors": "Against measurements, the main method's activation energies with equilibrium vacancies, taken at a pure element's chemical potential or midway between the two and not at these records' narrower limits, were 51% off on average (2.25 eV, and at worst 101% too high, for Mo in MoSi₂) for 10 cases in TiC, ZrC, NbC, NiAl, MoSi₂, TiSi₂, CoSi₂ and TiN, and 9 were too high. That misses our mark for the values. The other functionals erred alike. The cell's size and the search's limits explain a part. The rest, which wasn't tested, is probably that real samples are off stoichiometry, and diffuse by clusters of defects or along boundaries. So diffusion in a real film may be many decades faster. The barrier wasn't checked apart from the other terms. In tests, a final mesh 1.6 times as dense moved 9 barriers by 0.01 eV on average (0.4% of their size, and 0.03 eV at most), and 21 vacancies' formation energies by 0.03 eV on average (1.4% of their size, and 0.13 eV at most). Cells of twice the size moved 14 barriers by 0.09 eV on average (3.0% of their size, and 0.39 eV at most), and 12 vacancies' formation energies by 0.07 eV on average (2.3% of their size, and 0.29 eV at most). VASP in our DFT code's place moved 7 barriers by 0.01 eV on average (0.3% of their size, and 0.02 eV at most), and 4 vacancies' formation energies by 0.01 eV on average (0.3% of their size, and 0.02 eV at most). The search can miss a lower path or form. Of 53 routes that a test searched again, twice as hard and with other potentials, 4 ended with a saddle or a resting form over 0.1 eV lower, and 2 with one that much higher, by up to 23% of the barrier. Binding energies are less sure in proportion. The denser mesh moved 7 of them by 0.03 eV on average (9% of their size, and 0.06 eV at most), and the larger cells moved 10 by 0.04 eV (10%, and 0.14 eV at most).", "doubts": ["Some of these results are doubtful; see the notes after them."], "host": {"name": "CoSi₂", "structure": "fluorite", "space_group": "Fm-3m (225)", "r²SCAN lattice constants, Å": [5.316, 5.316, 5.316], "r²SCAN bulk modulus, GPa": 197, "supercell": "192 sites, at least 15.04 Å from their images", "formation energy, eV per atom": {"r²SCAN": -0.41, "PBEsol": -0.58, "RPBE": -0.41, "optB86b-vdW": -0.45}, "r²SCAN mean Bader charges, e": {"Co": -1.16, "Si": 0.58}, "r²SCAN chemical potentials, in eV from the pure elements'": {"Co-rich": {"Co": 0.0, "Si": -0.62}, "Si-rich": {"Co": -1.23, "Si": 0.0}}}, "values": {"migration barrier, eV": {"r²SCAN": 1.41, "PBEsol": 1.43, "RPBE": 1.29, "optB86b-vdW": 1.37}, "vacancy's formation energy, eV": {"against pure Si": {"r²SCAN": 2.34, "PBEsol": 2.58, "RPBE": 2.0, "optB86b-vdW": 2.21}, "Co-rich": {"r²SCAN": 1.73, "PBEsol": 1.71, "RPBE": 1.38, "optB86b-vdW": 1.54}, "Si-rich": {"r²SCAN": 2.34, "PBEsol": 2.58, "RPBE": 2.0, "optB86b-vdW": 2.21}}, "activation energy with equilibrium vacancies, eV": {"Co-rich": {"r²SCAN": 3.04, "PBEsol": 3.01, "RPBE": 2.56, "optB86b-vdW": 2.8}, "Si-rich": {"r²SCAN": 3.66, "PBEsol": 3.88, "RPBE": 3.18, "optB86b-vdW": 3.47}}, "binding energy of the lowest pair, eV": {"r²SCAN": 0.09, "PBEsol": 0.13, "RPBE": 0.12, "optB86b-vdW": 0.11}, "activation energy at a fixed concentration of vacancies, eV": {"r²SCAN": 1.31, "PBEsol": 1.3, "RPBE": 1.18, "optB86b-vdW": 1.25}, "r²SCAN binding energy of a pair 4.6 Å apart, eV": 0.09, "the path's highest hop that moves the guest": {"in which": "the guest moves 2.65 Å", "its top over the lowest pair, eV": {"r²SCAN": 0.9, "PBEsol": 0.93, "RPBE": 0.8, "optB86b-vdW": 0.88}}, "directions": "That barrier is for travel in all three dimensions.", "agreement": "r²SCAN, PBEsol, RPBE and optB86b-vdW put the migration barrier from 1.29 to 1.43 eV, a spread of 10% of r²SCAN's value."}, "rates": {"about": "Each is log₁₀ of a rate in s⁻¹, as ν exp(−E/kT) with that functional's energy. ν is 4.7 THz, the frequency in a sine-shaped well of the limiting hop's r²SCAN height, length and mass. That leaves out the entropy and the number of equivalent hops, which can add two or more decades, and an error of 0.1 eV is 0.75 decades at 400 °C.", "one pair's passages over the highest saddle": {"100 °C": {"r²SCAN": -6.3, "PBEsol": -6.6, "RPBE": -4.8, "optB86b-vdW": -5.8}, "400 °C": {"r²SCAN": 2.1, "PBEsol": 2.0, "RPBE": 3.0, "optB86b-vdW": 2.4}, "800 °C": {"r²SCAN": 6.1, "PBEsol": 6.0, "RPBE": 6.6, "optB86b-vdW": 6.2}}}, "the lowest form, in r²SCAN": {"form": "The guest is on a site of Si, 0.2 Å from its centre. Empty site: Si (4.4 Å from the guest).", "guest's nearest atoms' distances, Å": {"Co": [2.41, 2.41, 2.41, 2.51], "Si": [2.55, 2.55, 2.55, 2.78, 2.78, 2.78]}, "guest's Bader charge, e": 0.35, "guest's Bader volume, Å³": 11.9, "guest's moment, μB": 0.0, "relaxation volume, Å³": -3.2, "atoms around the guest (x y z from it, Å)": "Co -1.46 -1.46 -1.24; Co -1.46 1.24 1.47; Co 1.24 -1.46 1.47; Co 1.45 1.45 -1.45; Si -0.09 -0.09 -2.55; Si -0.08 2.55 0.09; Si 2.55 -0.08 0.09; Si -0.11 -2.77 0.11; Si -2.77 -0.11 0.11; Si -0.11 -0.11 2.78"}, "the highest saddle, in r²SCAN": {"on a hop in which": "an atom of Co moves 2.25 Å", "that atom's nearest atoms' distances, Å": {"Si": [2.17, 2.17, 2.19], "Co": [2.71, 2.72]}, "guest's nearest atoms' distances, Å": {"Co": [2.45, 2.46, 2.49, 2.96], "Si": [2.52, 2.52, 2.55, 2.87, 2.93, 2.93]}, "guest's Bader charge, e": 0.32, "guest's Bader volume, Å³": 13.0, "guest's moment, μB": 0.0, "relaxation volume, Å³": 0.8, "atoms around the guest (x y z from it, Å)": "Co -1.12 -1.51 -1.57; Co 1.52 1.15 -1.55; Co 1.63 -1.56 1.04; Si 0.49 -0.37 2.44; Si 0.21 2.50 -0.24; Si -2.52 -0.25 -0.32; Si 0.23 -2.85 -0.27; Si 0.21 -0.18 -2.92; Si 2.91 -0.18 -0.26; Co -0.97 1.24 2.51; Si -2.54 -0.28 2.34"}, "path": {"about": "Energies here are r²SCAN's with the quicker settings, over form A, which is the lowest with the final ones. These hops can be repeated without end, and each round advances the guest by 1.88 Å along [1 1 0] on average.", "forms": {"A": {"energy, eV": 0.0, "form": "The guest is on a site of Si, 0.2 Å from its centre. Empty site: Si (4.4 Å from the guest)."}, "B": {"energy, eV": 0.03, "form": "The guest is on a site of Si, 0.03 Å from its centre. Empty site: Si (3.7 Å from the guest)."}, "C": {"energy, eV": 0.16, "form": "The guest is on a site of Si, 0.2 Å from its centre. Empty or shared sites: Co (2.1 Å from the guest), Si (3.6 Å from the guest). An atom of Co (2.6 Å from the guest) lies off the sites, 2.22 Å from an atom of Si."}, "D": {"energy, eV": 0.29, "form": "The guest is on a site of Si, 0.28 Å from its centre. Empty or shared sites: Co (2.0 Å from the guest), Si (3.6 Å from the guest). An atom of Co (4.2 Å from the guest) lies off the sites, 2.32 Å from an atom of Si."}, "E": {"energy, eV": 0.26, "form": "The guest is on a site of Si, 0.35 Å from its centre. Empty or shared sites: Co (2.0 Å from the guest), Si (2.4 Å from the guest). An atom of Co (4.1 Å from the guest) lies off the sites, 2.31 Å from an atom of Si."}, "F": {"energy, eV": 0.11, "form": "The guest is on a site of Si, 0.0 Å from its centre. Empty site: Si (2.7 Å from the guest)."}}, "hops": [{"from": "B", "to": "C", "in which": "an atom of Co moves 0.63 Å", "top, eV": null, "note": "Its top wasn't converged in DFT, but was judged to lie below the highest."}, {"from": "C", "to": "D", "in which": "an atom of Co moves 2.25 Å", "top, eV": 1.5}, {"from": "D", "to": "E", "in which": "an atom of Si moves 2.69 Å", "top, eV": 1.01}, {"from": "E", "to": "F", "in which": "an atom of Co moves 2.5 Å", "top, eV": 1.35}, {"from": "F", "to": "F", "in which": "the guest moves 2.65 Å", "top, eV": 0.93}, {"from": "F", "to": "E", "in which": "an atom of Co moves 2.5 Å", "top, eV": 1.35}, {"from": "E", "to": "D", "in which": "an atom of Si moves 2.69 Å", "top, eV": 1.01}, {"from": "D", "to": "C", "in which": "an atom of Co moves 2.25 Å", "top, eV": 1.5}, {"from": "C", "to": "B", "in which": "an atom of Co moves 0.63 Å", "top, eV": null, "note": "Its top wasn't converged in DFT, but was judged to lie below the highest."}]}, "notes_on_the_results": {"doubts": ["The final run for the highest saddle fell 0.09 eV into another electronic or magnetic state, and the atoms weren't relaxed again.", "The final run for another saddle fell 0.05 eV into another electronic or magnetic state, and the atoms weren't relaxed again.", "A host atom's hop limits the path, and atoms can take wrong sites well under its top. Cycles with two host atoms on wrong sites weren't tried, so the barrier is an upper bound."]}, "run_times": ["r²SCAN relaxation of the perfect supercell, in our DFT code (192 atoms): 121 s on 16 vCPUs (AMD EPYC).", "r²SCAN single points at the full cutoff, on the fine mesh with a search for lower electronic states, and on the coarse mesh, in our DFT code, 9 runs (191 to 192 atoms): 898 to 3,318 s each on 32 vCPUs (AMD EPYC, AMD EPYC 9755, Intel Xeon).", "single points in PBEsol, RPBE, optB86b-vdW, in our DFT code, 3 runs (191 to 192 atoms): 211 to 597 s each on 8 vCPUs (AMD EPYC, Intel Xeon).", "relaxations of a reference crystal or molecule in each functional, in our DFT code, 8 runs (2 to 8 atoms): 6 to 29 s each on 8 vCPUs (AMD EPYC).", "a search for forms and paths with the learned potential PET-OMat-S 1.0, which only proposes structures (191 atoms): 1,549 s on 8 vCPUs (Intel Xeon).", "a stretch of the search for the lowest path, which is many r²SCAN relaxations and elastic bands, in our DFT code, 4 runs (191 atoms): 642 to 3,313 s each on 16 vCPUs (AMD EPYC, Intel Xeon).", "single points in PBEsol, RPBE, optB86b-vdW, in our DFT code (191 atoms): 7,354 s on 16 vCPUs (Intel Xeon 6975P-C).", "a search for single sites' forms with the learned potential PET-OMat-S 1.0, which only proposes structures, 2 runs (191 to 192 atoms): 57 to 312 s each on 4 vCPUs (AMD EPYC).", "r²SCAN relaxations of one site, in our DFT code, 2 runs (191 to 192 atoms): 213 to 361 s each on 8 vCPUs (AMD EPYC, Intel Xeon)."]}